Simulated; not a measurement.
{"formula": "V2Pd9Sb", "space_group": "P4/mmm", "property": "altermagnetism and spin splitting", "method": {"name": "r²SCAN", "program": "dft", "known_error": "Its classing of a given order agreed with a second analysis for all 137 antiferromagnets in our tests, so it is as sure as the calculated order and structure."}, "notes": ["The values leave out spin–orbit coupling.", "The remaining notes are on the crystal's structure and ground state.", "r²SCAN can give a metal moments that are too large, or that the real one lacks, and can choose the wrong order."], "values": {"is_altermagnet": false, "largest_spin_moment_within_a_sphere_μB": 1.86}, "structure": {"cell": {"a": 3.928, "c": 11.793}, "sites": [["V", "2g", 0, 0, 0.3398], ["Pd", "1c", 0.5, 0.5, 0], ["Pd", "2e", 0, 0.5, 0.5], ["Pd", "2h", 0.5, 0.5, 0.3366], ["Pd", "4i", 0, 0.5, 0.1753], ["Sb", "1a", 0, 0, 0]], "relaxed_in": "r²SCAN", "starting_structure": "a calculated one from the Alexandria database"}, "ground_state": {"method": "r²SCAN", "program": "dft", "energy_above_hull_meV_per_atom": 24, "magnetic_order": "antiferromagnetic"}, "notes_on_the_results": {"notes": ["In the calculated order, spins are opposed in all of the V–V pairs at 3.78 Å and in all at 3.93 Å. The real crystal's pattern can be another.", "It isn't an altermagnet, since a translation takes one spin's atoms to the other's, which makes the two spins' bands the same at every k-point. None of the orders that were searched is one."]}}